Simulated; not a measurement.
{"step": "Al(N(CH3)2)2(Me-amd)* → Al(N(CH3)2)(Me-amd)* + N(CH3)2*", "abbreviations": {"Me-amd": "N,N'-dimethylacetamidinate, C4H9N2"}, "face": "RuAl(100)", "about": "Part of a network of reactions for the thermal atomic layer deposition of RuAl on itself. The slab was cut from the crystal at rev-vdW-DF2's lattice (a = 2.993 Å), and is 8.8 Å thick, with its lowest 57% of atoms held and Al outermost. In rev-vdW-DF2 it had the lowest surface energy of 8 endings of 5 low-index faces that aren't polar, each in its smallest cell, at chemical potentials midway between those of the film's equilibria with its two neighbouring solids. In rev-vdW-DF2's tests of this slab with Cl, CO and an adatom, a finer k-mesh than the energies' moved an energy of adsorption by up to 0.02 eV (0.9%), a wider cell (where the site was the same) by 0.02 eV (0.9%), and more held layers by 0.02 eV (1.2%), where the percentages are of those energies' mean size.", "method": "Plane-wave PAW DFT in our DFT code. rev-vdW-DF2 made the structures and vibrations, from starts that learned potentials proposed, and r²SCAN+rVV10, optB88-vdW and RPBE are single points on those structures. optB88-vdW is close kin to rev-vdW-DF2, so their agreement shows little, and RPBE has no dispersion, so it binds large fragments too weakly. A star marks what is adsorbed. Each fragment is alone in its cell on a clean face, where a film that grows is crowded and rough. Energies are electronic, with no zero-point energy unless they say so. The slab is Al72Ru54, with its lowest 72 atoms held, in a cell of 1.61 nm² by 27.5 Å, with a dipole correction. Its k-mesh is 2×2 shifted for structures and 3×3 for energies, which are extrapolated from a Gaussian smearing of 0.2 eV. Each energy had a search for lower electronic states. rev-vdW-DF2's also tested for a magnet, and the other methods have spin only where it found one. Wavenumbers are with the slab held still, so by the reduced mass the stretch of a bond to one of its atoms is too low, by up to about half where that atom is much the lighter. Reactants and products are each at their lowest found, and apart, from runs that aren't among those timed here. Free molecules and solids were relaxed in rev-vdW-DF2 too, in cells and meshes of their own, and each method has one cutoff for them and the slab. Atoms count as bonded within 1.22 times the sum of their covalent radii plus 0.1 Å, and hollows of different stacking aren't told apart.", "search": "The learned potential PET-MAD began 18 scans and 40 guesses with the bonds half made, and refined the lowest, which it also tried at 24 other places. Another learned potential climbed from 32 copies of the lowest tops. DFT tried 4 of the lowest paths, and a lower one may exist. Moves between sites and conformers are taken to be faster than the step. One calculator jumped between all these structures, which is the likely cause of any warning on its trajectory's energy.", "known_errors": ["Against 15 barriers of small molecules on Ru, Rh, Ir and NiAl, derived from measurements (three are those of functionals that match molecular beams, one of them RPBE), the mean absolute error was 0.41 eV (46% of the mean size) in rev-vdW-DF2, 0.50 (55%) in r²SCAN+rVV10, 0.35 (39%) in optB88-vdW and 0.16 (18%) in RPBE. On average rev-vdW-DF2 put the 7 from the gas 0.56 eV (77%) too low, the 5 splittings on the surface 0.29 eV (31%) too low and the 3 recombinations 0.28 eV (22%) too high. In rev-vdW-DF2, 29 differences between them of over 0.2 eV (0.87 on average) were 58% off, and 86% had the right sign. So rev-vdW-DF2 missed our pass mark (0.2 eV and 25%, with differences under 50% off and 85% right in sign). RPBE met it. Trends between faces are barely tested. No measured case had a halogen, a precursor or a large ligand, or was on Mo or a silicide.", "In all 26 whole reactions that were checked against tabulated enthalpies (of metal halides, carbonyls and RuO₄), all four methods put the way from the gaseous precursor to the film too far uphill, by a mean 1.6 to 1.9 eV a molecule (47% to 57% of the mean size). Their spread doesn't show this error, and how it's shared among the steps is unknown.", "A random 162 steps were searched again on PET-MAD alone, about three times as hard and from another seed. In rev-vdW-DF2 its top was over 0.1 eV lower (about 14% of a typical barrier) in 24, and that much higher in 11. Only 10 of the lower ones were converged saddles that lead to the products, and those were at most 0.5 eV lower.", "As a test of the program alone, VASP made r²SCAN+rVV10 single points on the same structures for 1099 steps of smaller fragments without spin. Its barriers differed from our DFT code's by a mean 0.004 eV (0.6% of their mean size), and by at most 0.03."], "outcome": "The top is a saddle that was converged on DFT's forces, with a negative curvature along its mode. DFT relaxations from its two sides gave the structures before and after it. Those could stop at 0.05 eV/Å, so either may be a shelf and no true minimum.", "top_above_the_reactants_eV": {"rev-vdW-DF2": 0.97, "r²SCAN+rVV10": 1.12, "optB88-vdW": 0.97, "RPBE": 0.81, "range": "0.31 eV, 32% of their mean size (0.15 eV without RPBE)"}, "top_above_the_free_molecule_eV": {"rev-vdW-DF2": -1.91, "r²SCAN+rVV10": -1.89, "optB88-vdW": -2.03, "RPBE": 0.15, "range": "2.18 eV, 146% of their mean size (0.14 eV without RPBE)", "signs": "differ, but only by RPBE's"}, "reaction_energy_eV": {"rev-vdW-DF2": 0.46, "r²SCAN+rVV10": 0.67, "optB88-vdW": 0.49, "RPBE": 0.38, "range": "0.29 eV, 58% of their mean size (0.21 eV without RPBE)", "signs": "agree"}, "rates": {"about": "By transition-state theory, at kT/h over the highest in free energy of the top and the two sides, with no tunnelling, diffusion or count of equivalent paths. Where two fragments meet, a constant is per site, and is to be multiplied by both coverages. The adsorbate's atoms vibrate harmonically on a rigid slab, with imaginary modes and those under 50 cm⁻¹ raised to that, which understates the entropy of what is loosely bound.", "°C": [200, 300, 400], "forward": {"rev-vdW-DF2_zero_point_change_to_the_top_eV": -0.06, "rev-vdW-DF2_prefactor_over_the_top_at_300_°C_per_s": "3.3e+13", "log10_rate_constant_per_s": {"rev-vdW-DF2": [3.8, 5.5, 6.8], "r²SCAN+rVV10": [2.2, 4.2, 5.6], "optB88-vdW": [3.8, 5.6, 6.8], "RPBE": [5.5, 7.0, 8.0], "range": [3.3, 2.8, 2.4], "range_without_RPBE": [1.6, 1.4, 1.2]}}, "backward": {"rev-vdW-DF2_zero_point_change_to_the_top_eV": 0.06, "rev-vdW-DF2_prefactor_over_the_top_at_300_°C_per_s": "1.7e+13", "log10_rate_constant_per_s": {"rev-vdW-DF2": [7.1, 8.2, 9.0], "r²SCAN+rVV10": [7.7, 8.7, 9.3], "optB88-vdW": [7.4, 8.5, 9.2], "RPBE": [8.0, 8.9, 9.5], "range": [0.9, 0.7, 0.5], "range_without_RPBE": [0.6, 0.5, 0.3]}}, "from_the_gas": {"about": "Of an ideal gas that is trapped at every collision, and then either leaves or takes this step, on 15 sites a nm².", "collisions_per_site_and_s_at_10_Pa": [5700.0, 5200.0, 4800.0], "log10_chance_per_collision": {"rev-vdW-DF2": [0.0, 0.0, 0.0], "r²SCAN+rVV10": [0.0, 0.0, 0.0], "optB88-vdW": [0.0, 0.0, 0.0], "RPBE": [-12.2, -11.8, -11.4], "range": [12.2, 11.8, 11.4], "range_without_RPBE": [0.0, 0.0, 0.0]}}}, "in_rev-vdW-DF2": {"apart": {"Al(N(CH3)2)2(Me-amd)*": "Al to 4 Al and 1 Ru; N to 1 Al (×3)", "Al(N(CH3)2)(Me-amd)*": "Al to 4 Al and 1 Ru; N to 1 Al (×2); C to 1 Al", "N(CH3)2*": "N to 2 Al"}, "along_the_path": {"before": {"eV_against_the_top_on_the_structures_mesh": -0.96, "parting_Al1–N6_Å": 2.0, "bonded": "Al to 4 Al and 1 Ru; N to 1 Al (×3)"}, "top": {"eV_against_the_top_on_the_structures_mesh": 0.0, "parting_Al1–N6_Å": 3.35, "bonded": "Al to 4 Al and 1 Ru; N to 1 Al (×3)"}, "after": {"eV_against_the_top_on_the_structures_mesh": -0.23, "parting_Al1–N6_Å": 3.85, "bonded": "Al to 4 Al and 1 Ru; N to 2 Al; N to 1 Al (×2)"}}, "at_the_top": {"bonds_to_the_slab_Å": {"Al1–Ru(s)": [2.38], "Al1–Al(s)": [2.61, 2.78, 2.86, 2.94], "N6–Al(s)": [1.96], "N15–Al(s)": [2.08], "N30–Al(s)": [2.08]}, "own_bonds_Å": {"C2–N6": 1.45, "N6–C7": 1.46, "Al1–N15": 1.96, "C11–N15": 1.47, "N15–C16": 1.47, "Al1–N24": 1.89, "C20–N24": 1.47, "N24–C25": 1.35, "C25–C26": 1.51, "C25–N30": 1.33, "N30–C31": 1.47}, "bader_charge_e": -0.76, "bader_charges_e": {"Al1": 1.99, "C2": 0.33, "N6": -1.35, "C7": 0.33, "C11": 0.29, "N15": -1.48, "C16": 0.29, "C20": 0.34, "N24": -1.38, "C25": 1.01, "C26": 0.01, "N30": -1.31, "C31": 0.3}, "work_function_eV": {"clean": 3.39, "with_it": 2.5}, "d_band_centre_of_the_bonded_atoms_when_clean_eV": -1.23, "largest_move_of_a_slab_atom_Å": 0.63, "wavenumbers_cm-1": "115i 46 63 84 97 99 111 141 152 161 168 184 197 202 207 212 221 230 236 241 247 259 272 278 290 304 325 347 391 425 459 475 484 509 536 568 646 826 900 923 972 1003 1023 1025 1031 1068 1072 1077 1091 1097 1103 1112 1125 1128 1130 1147 1201 1208 1345 1367 1373 1376 1378 1393 1398 1405 1409 1410 1411 1416 1422 1425 1431 1435 1437 1449 1450 1453 1467 1468 1519 2815 2826 2838 2847 2855 2857 2871 2897 2900 2911 2919 2945 2948 2975 2981 2991 3003 3013 3022 3057 3076", "structure_Å": "Al1 0.00 0.00 1.74; C2 -4.12 -0.01 2.84; H3 -3.63 -0.46 3.73; H4 -5.00 0.56 3.22; H5 -4.51 -0.83 2.22; N6 -3.22 0.85 2.09; C7 -2.79 1.93 2.97; H8 -2.19 1.57 3.83; H9 -2.18 2.66 2.41; H10 -3.67 2.47 3.39; C11 1.09 -2.58 2.84; H12 2.03 -2.14 2.48; H13 1.08 -2.54 3.95; H14 1.09 -3.65 2.56; N15 -0.07 -1.89 2.25; C16 -1.29 -2.38 2.90; H17 -1.39 -3.48 2.77; H18 -2.18 -1.91 2.45; H19 -1.29 -2.17 3.99; C20 0.77 0.20 4.53; H21 0.38 0.72 5.42; H22 1.85 0.01 4.68; H23 0.27 -0.77 4.48; N24 0.49 0.94 3.30; C25 0.62 2.29 3.35; C26 1.27 2.90 4.57; H27 2.05 2.24 4.96; H28 0.54 3.08 5.38; H29 1.73 3.87 4.32; N30 0.19 3.06 2.35; C31 0.02 4.47 2.72; H32 -0.68 4.93 2.02; H33 -0.40 4.58 3.73; H34 0.96 5.06 2.67; Ru(s) -0.15 0.28 -0.62; Al(s) -2.47 0.35 0.35; Al(s) 2.19 0.25 0.05; Al(s) -0.12 -2.09 0.18; Al(s) -0.08 2.58 0.34"}}, "notes": ["Whatever has over nine atoms other than H is in a wider cell than the rest. Each energy is taken against its own cell's clean slab.", "No barrier was sought between the gas and its adsorbed state."], "run_times": ["a search for a fragment's poses with the learned potential PET-MAD (160 atoms): 1,220 s on 16 vCPUs (AMD EPYC).", "a search for a step's saddles with the learned potential PET-MAD (160 atoms): 3,060 s on 16 vCPUs (AMD EPYC).", "rev-vdW-DF2 search for a saddle and its ends in our DFT code, with the learned potential PET-MAD choosing the steps, 2 runs (160 atoms): 760 to 4,262 s each on 16 vCPUs (AMD EPYC, Intel Xeon).", "rev-vdW-DF2 relaxation of a slab in our DFT code (126 atoms): 84 s on 16 vCPUs (AMD EPYC).", "rev-vdW-DF2 single point on a slab in our DFT code, with a search for lower electronic states, 3 runs (126 to 160 atoms): 52 to 836 s each on 16 vCPUs (AMD EPYC, Intel Xeon).", "r²SCAN+rVV10 single point on a slab in our DFT code, with a search for lower electronic states, 2 runs (126 to 160 atoms): 325 to 615 s each on 16 vCPUs (AMD EPYC, Intel Xeon).", "optB88-vdW single point on a slab in our DFT code, with a search for lower electronic states, 2 runs (126 to 160 atoms): 91 to 101 s each on 16 vCPUs (AMD EPYC).", "RPBE single point on a slab in our DFT code, with a search for lower electronic states, 2 runs (126 to 160 atoms): 61 to 63 s each on 16 vCPUs (AMD EPYC).", "searches for saddles and their ends with a learned potential, and not DFT (160 atoms): 56 s on one shared H100.", "rev-vdW-DF2 force constants of an adsorbate by finite differences in our DFT code, 6 runs (160 atoms): 906 to 1,545 s each on 16 vCPUs (AMD EPYC, Intel Xeon)."]}